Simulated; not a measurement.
{"formula": "LiBa2AlO4", "space_group": "P2_1/m", "property": "refractive index and optical absorption", "method": {"name": "r²SCAN by independent particles, moved to HSE06's gap, without excitons, local fields, phonons or spin–orbit coupling", "program": "dft", "known_error": "In our tests on 54 crystals with direct gaps over 1.2 eV, it missed the refractive index measured below the gap by 3% on average, while Abbe numbers were about a quarter too high, and absorption near the edge was often only half the measured."}, "notes": ["Coordinates of k are in the reciprocal axes of the conventional cell.", "The remaining notes are on the crystal's structure and ground state.", "The gap in r²SCAN is typically 20 to 30% too narrow, by our tests."], "values": {"refractive_index_at_long_wavelengths": 1.82, "electronic_permittivity": 3.3, "refractive_index_at_589_nm": 1.84, "refractive_index_at_589_nm_by_polarisation": {"along b": 1.82, "at 47° from c": 1.84, "at 26° from a": 1.86}, "birefringence_at_long_wavelengths": 0.036, "birefringence_at_589_nm": 0.039, "abbe_number": 43, "onset_of_direct_absorption_at_1_per_μm_eV": 5.66, "onset_above_band_gap_eV": 0.46, "onset_of_direct_absorption_at_10_per_μm_eV": 6.3, "direct_absorption_at_589_nm_per_μm": 0, "efficiency_of_an_ideal_solar_cell_0.5_μm_thick_by_direct_absorption_percent": 0.0}, "structure": {"cell": {"a": 6.193, "b": 5.782, "c": 7.284, "beta": 110.59}, "sites": [["Li", "2e", 0.152, 0.25, 0.3677], ["Ba", "2e", 0.6896, 0.25, 0.4133], ["Ba", "2e", 0.7691, 0.25, 0.9444], ["Al", "2e", 0.2066, 0.25, 0.7887], ["O", "2e", 0.3753, 0.25, 0.0416], ["O", "2e", 0.3752, 0.25, 0.6299], ["O", "4f", 0.0201, 0.0085, 0.732]], "relaxed_in": "r²SCAN", "starting_structure": "a guess, made by putting other elements into another crystal's structure, and relaxing or resizing it with learned potentials"}, "ground_state": {"method": "r²SCAN", "program": "dft", "energy_above_hull_meV_per_atom": 0, "magnetic_order": "none"}, "notes_on_the_results": {"notes": ["Every transition is moved up by 0.97 eV, which makes the least direct gap 5.31 eV, as in HSE06. The band gap in HSE06 is 5.20 eV, and without phonons nothing is absorbed between the two.", "The transition across r²SCAN's least direct gap, at the zone-boundary point k = (0.5, 0, 0), is forbidden or nearly so: its Kane energy 2|p|²/m is under 0.01 eV. The first transition at that point whose mean Kane energy is 1 eV or more lies 1.40 eV higher.", "Direct absorption that is under 1 per μm, but can still matter in a thick piece, begins at the least direct gap of 5.31 eV.", "Some polarisation reaches 1 per μm at 5.61 eV, and at 5.90 eV all of them do, a spread of 0.29 eV. The first polarisation lies at 24° from c and the last nearly perpendicular to the bc plane, 60° apart.", "Up to 12 eV, the mean ε₂, smoothed by 0.1 eV, has a peak of 4.8 at 8.7 eV.", "The onsets share the error of HSE06's gap. In our tests on crystals other than halides to which it gave 4 to 6 eV, HSE06 missed 14 measured band gaps by 0.4 eV on average, nearly always too narrow, and 28 edges of absorption by as much, either way."]}, "run_times": {"this_property": ["HSE06 single point with band energies (16 atoms, 24 k-points, bands at 4 k-points): 11 s on 16 vCPUs (AMD EPYC).", "r²SCAN single point with independent-particle optics (16 atoms, 72 k-points, 36-point k-mesh for the optics, 122 bands, k·p interpolation between the k-points): 48 s on 4 vCPUs (Intel Xeon).", "r²SCAN single point with independent-particle optics (16 atoms, 72 k-points, 1 k-point for the optics, 49 empty bands): 17 s on 4 vCPUs (AMD EPYC).", "Together these used 7.3 vCPU-minutes."]}}